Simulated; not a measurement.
{"formula": "Sr3Ir2Sb3", "space_group": "Cmcm", "property": "optical response and colour of a metal", "method": {"name": "r²SCAN+rVV10", "program": "dft", "known_error": "In our tests on 21 metals, its reflectance near 633 nm missed the measured one by 4 percentage points in the median, but by 19 to 28 in copper, TiN and AuAl₂, and in an earlier test by 38 in VN."}, "notes": ["The spectrum is that of independent particles, without local fields or spin–orbit coupling. The free electrons' damping isn't calculated, but taken as 0.1 eV. The transitions between bands are smeared by 0.1 eV, and their lifetimes, which would smooth peaks and dips, are left out.", "A reflectance is a flat surface's at normal incidence, and the colour is that of its mirror reflection in daylight. They and ε are means over polarisations. The film is free-standing and has that mean ε, and the sunlight is AM1.5G. The sphere is far smaller than the wavelength, and a value for a range is a mean over photon energy.", "The lowest plasmon is taken as the first energy at which ε₁ rises through zero with an ε₂ under 2, or under 5 if that zero is sharp. The strongest peak of energy loss can lie far higher. Over 8 eV ε₁ often grazes zero, so the plasmon can be many eV wide, and another zero could have counted. Its energy hasn't been tested against measurement."], "values": {"unscreened_plasma_energy_of_free_electrons_eV": 2.98, "least_unscreened_plasma_energy_over_polarisations_eV": 1.85, "polarisation_of_plasmon_and_onset": "along a", "lowest_plasmon_eV": 13.44, "interband_onset_eV": null, "reflectance_percent": {"450 nm": 36, "550 nm": 39, "633 nm": 39, "650 nm": 40}, "permittivity_at_633_nm": {"ε1": 2.0, "ε2": 10}, "interband_ε2": {"0.5 eV": 47, "0.75 eV": 22, "1 eV": 17, "1.25 eV": 13, "1.5 eV": 13, "2 eV": 10, "3 eV": 8.2, "5 eV": 7.0}, "colour_CIELAB": {"L*": 68, "a*": 1, "b*": 4, "C*": 4}, "sunlight_absorbed_by_an_opaque_piece_percent": 54, "daylight_through_a_10_nm_film_percent": 42, "width_of_hyperbolic_range_eV": 0.0, "absorption_of_a_small_sphere_in_water_um2_per_um3": {"400 to 700 nm": 20, "700 to 1350 nm": 9.1}, "mean_interband_ε2_from_800_to_2500_nm": 20}, "structure": {"cell": {"a": 4.619, "b": 11.652, "c": 15.614}, "sites": [["Sr", "4c", 0, 0.1385, 0.25], ["Sr", "8f", 0, 0.4259, 0.1088], ["Ir", "8f", 0, 0.2894, 0.6022], ["Sb", "4c", 0, 0.8354, 0.25], ["Sb", "8f", 0, 0.1476, 0.0361]], "relaxed_in": "r²SCAN+rVV10", "starting_structure": "a calculated one from the Alexandria database"}, "ground_state": {"method": "r²SCAN+rVV10", "program": "dft", "energy_above_hull_meV_per_atom": 87, "magnetic_order": "none"}, "notes_on_the_results": {"notes": ["The free electrons' plasma energy is 2.98 eV (4.1 along a, 1.9 along b and 2.5 along c). The plasmon is given for light polarised along a, where the crystal conducts best. That polarisation's ε₁ first rises through zero at 2.31 eV, but with an ε₂ of 7.4 that is too damped to count as a plasmon. The lowest zero that is sharp, or has little loss, is the plasmon at 13.44 eV.", "For light polarised along a, the ε₂ of the transitions between bands is already over 1 at 0.3 eV, the lowest energy that is looked at, so no onset is given. A clear window, in which it stays under 1 just above the plasmon, is looked for only where the plasmon lies under 5 eV.", "At 633 nm, by axis, ε is −1.2 + 8.7i along a, 5.1 + 6.3i along b and 2.0 + 16i along c. Depending on the polarisation, it reflects 43% along a, 28% along b and 48% along c, a contrast of 20 points.", "The absorption of a small sphere of it in water has no strong, clear peak between 0.5 and 5 eV, but rises to 51 μm² per μm³ by 5 eV. The sphere's plasmon needs ε₁ near −3.5 and a small ε₂.", "From 0.87 eV to 2.30 eV, ε₁ is negative for one polarisation and positive for another, and that is the widest of several such stretches. But to count as hyperbolic it has to be larger in size than ε₂ in both, and no such range is 0.05 eV wide. Within that stretch it comes nearest at 1.40 eV, where ε is −8.2 + 14i along a, 2.9 + 12i along b and 8.8 + 15i along c."]}, "run_times": {"this_property": ["r²SCAN+rVV10 single point with independent-particle optics (16 atoms, 160 k-points, 40-point k-mesh for the optics, 277 bands, k·p interpolation between the k-points): 55 s on 16 vCPUs (AMD EPYC)."]}}